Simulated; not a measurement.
{"material": "Fm-3m VH₂(111) on Pmmn Cu₃Ge(100)", "family": "joints between two conductors", "design": {"substrate": "Cu3Ge", "film": "VH2", "fit": 1}, "method": "One abrupt interface between two stoichiometric slabs in vacuum, at 0 K, with the film strained to the substrate. Indices are on the axes of each space group's standard setting. Each crystal was relaxed beforehand in r²SCAN+rVV10 in VASP. The learned potential PET-MAD ranked its faces and endings, and with D3 chose the arrangement, and but for magnetic metals and some other magnets set the film's thinning and inner displacements and each slab's far face, which DFT holds as they are. r²SCAN+rVV10 in our DFT code (PAW, 480 eV, dipole correction) relaxed up to 6 Å on each side of the interface, and the same atoms of each slab alone, for up to three pairs of endings. The values are those of the pair with the highest work of separation less the cost of its two cuts, which is the potential's less what the bare slabs gain in DFT.", "check_against_measurements": {"summary": "The works were compared with published values for 30 pairs. The 6 pairs of solid elements, whose values rest on estimated surface energies, were 0.27 J/m² off (root mean square), but the 24 of a metal on a carbide, nitride or boride, mostly measured as liquid drops and then raised by 28% (the median by which the solid metals' calculated surface energies exceed their liquids' measured surface tensions), were 1.3 J/m² too high on average, and their differences hardly beat predicting none (1.15 against 1.26 J/m²). The work functions of 41 faces, nearly all of elements, were 0.31 eV off, and 0.11 eV too low on average. Works between other compounds, and the distance, are unchecked. About a fifth of the library was added after this comparison: most of its magnets, ordered alloys and semimetals, every crystal of over 24 atoms, and those with Pr, Nd or a noble gas.", "properties": {"work of separation": {"bar": "missed, with an error in a change of 1.18 J/m², against a bar of 0.45 and 1.44 for predicting no change", "least_change_taken_as_resolved": "1.45 J/m²"}, "contact potential": {"bar": "missed, with an error in a change of 0.41 eV, against a bar of 0.30 and 0.82 for predicting no change", "least_change_taken_as_resolved": "0.45 eV"}}}, "warnings": ["VH₂ is taken to have no magnetic order, and so has no spin here, whether or not r²SCAN would give it a moment.", "Nothing tests how far the two crystals would react in time, or whether this interface could be grown. Other faces, endings or oxygen contents can give very different values."], "substrate": {"formula": "Cu3Ge", "space_group": "Pmmn", "lattice_lengths_A": [4.158, 5.218, 4.519], "face": "(100)", "cells_in_the_ending": 1, "outer_planes_before_relaxing": "Cu₃Ge, Cu₃Ge at 2.1 Å", "on_the_relaxed_bare_face": "each element's outermost atom lies at a depth of 0.0 Å for Ge and 0.1 Å for Cu", "bare_work_function_eV": 4.92}, "film": {"formula": "VH2", "space_group": "Fm-3m", "lattice_lengths_A": [4.182, 4.182, 4.182], "face": "(111)", "cells_in_the_ending": 1, "outer_planes_before_relaxing": "H, V at 0.6 Å, H at 1.2 Å, H at 2.4 Å", "on_the_relaxed_bare_face": "each element's outermost atom lies at a depth of 0.0 Å for H and 0.8 Å for V", "note": "The lattice lengths are the unstrained crystal's, and the bare levels the strained film's.", "bare_work_function_eV": 4.49}, "fit": "6 cells of VH₂(111) on 2 of Cu₃Ge(100), with [1-21] along [010], in 47.2 Å² and 120 atoms; the film is strained by +1.9% and +1.9% in the plane and −1.1% along its normal", "values": {"work_of_separation_J_per_m2": 1.92, "shortest_distance_across_A": 1.76, "contact_potential_eV": -0.43}, "standard_errors": {}, "definitions": {"work_of_separation_J_per_m2": "The energy to part the interface into two relaxed slabs, with the film still strained.", "shortest_distance_across_A": "The shortest distance between an atom of the substrate and one of the film.", "contact_potential_eV": "The film's work function less the substrate's, on the bare faces that join."}, "search": ["the learned potential PET-MAD, with D3's dispersion, relaxed 32 placings, and has a work of separation of 2.37 J/m² for this one", "Cu₃Ge ends, before relaxing and in one cell of its face, in Cu₃Ge, Cu₃Ge at 2.1 Å", "VH₂ ends, before relaxing and in one cell of its face, in H, V at 0.6 Å, H at 1.2 Å, H at 2.4 Å"], "other_endings": [], "bonding": "shortest distance across 1.76 Å (H–Cu, the film's atom first); contacts within 1.17 times their covalent radii and 0.7 Å of both atoms' shortest: H–Cu 4.2 per nm² at 1.76–1.79 Å, V–Ge 4.2 per nm² at 2.53–2.54 Å, V–Cu 17.0 per nm² at 2.60–2.95 Å", "structure": {"cell_A": [[0.0, 5.218, 0.0], [-9.039, 0.0, 0.0], [0.0, 0.0, 34.56]], "symbols": "Cu Cu Cu Ge Cu Cu Cu Ge Cu Cu Cu Ge Cu Cu Cu Ge Cu Cu Cu Ge Cu Cu Cu Ge Cu Cu Cu Ge Cu Cu Cu Ge Cu Cu Cu Ge Cu Cu Cu Ge Cu Cu Cu Ge Cu Cu Cu Ge H V H H V H H V H H V H H V H H V H H V H H V H H V H H V H H V H H V H H V H H V H H V H H V H H V H H V H H V H H V H H V H H V H H V H H V H", "substrate_atoms": 48, "positions_from_the_learned_potential_A": [[-0.75, 0.0, 7.11], [-3.01, 3.9, 7.13], [-3.01, 1.33, 7.13], [-0.77, 2.61, 6.98], [-3.81, 2.61, 9.19], [-1.5, 3.89, 9.18], [-1.5, 1.33, 9.18], [-3.72, 0.0, 9.15], [-0.73, 0.0, 11.23], [-3.0, 3.92, 11.23], [-3.0, 1.3, 11.23], [-0.78, 2.61, 11.26], [-3.79, 2.61, 13.3], [-1.52, 3.91, 13.29], [-1.52, 1.31, 13.3], [-3.74, 5.21, 13.29], [-0.75, 5.2, 15.35], [-3.0, 3.91, 15.34], [-2.99, 1.29, 15.33], [-0.81, 2.62, 15.39], [-3.69, 2.59, 17.42], [-1.53, 3.9, 17.52], [-1.51, 1.24, 17.43], [-3.8, 0.02, 17.31], [-5.27, 0.0, 7.11], [-7.53, 3.9, 7.13], [-7.53, 1.33, 7.13], [-5.29, 2.61, 6.98], [-8.33, 2.61, 9.19], [-6.02, 3.89, 9.18], [-6.02, 1.33, 9.18], [-8.24, 0.0, 9.15], [-5.25, 0.0, 11.23], [-7.52, 3.92, 11.23], [-7.52, 1.3, 11.23], [-5.3, 2.61, 11.26], [-8.3, 2.6, 13.3], [-6.04, 3.91, 13.31], [-6.04, 1.3, 13.31], [-8.26, 5.21, 13.3], [-5.29, 5.21, 15.38], [-7.52, 3.9, 15.36], [-7.51, 1.32, 15.36], [-5.28, 2.6, 15.4], [-8.38, 2.6, 17.42], [-6.03, 3.85, 17.5], [-6.03, 1.32, 17.56], [-8.18, 0.02, 17.32], [-1.52, 4.15, 27.58], [-1.52, 2.41, 26.84], [-3.03, 3.28, 26.35], [-1.52, 2.42, 25.1], [-3.03, 3.29, 24.52], [-1.53, 4.16, 23.96], [-3.02, 3.28, 22.72], [-1.53, 4.16, 22.12], [-1.53, 2.42, 21.56], [-1.52, 4.17, 20.32], [-1.52, 2.45, 19.76], [-3.08, 3.23, 19.15], [-4.54, 4.15, 27.58], [-4.53, 2.41, 26.84], [-6.04, 3.28, 26.35], [-4.54, 2.42, 25.1], [-6.04, 3.29, 24.52], [-4.54, 4.16, 23.96], [-6.05, 3.3, 22.72], [-4.52, 4.16, 22.15], [-4.53, 2.42, 21.62], [-4.52, 4.16, 20.36], [-4.59, 2.42, 19.83], [-6.04, 3.35, 19.22], [-3.03, 1.54, 27.58], [-3.03, 5.02, 26.84], [-4.54, 0.67, 26.35], [-3.03, 5.03, 25.1], [-4.54, 0.68, 24.52], [-3.03, 1.55, 23.96], [-4.53, 0.68, 22.72], [-3.02, 1.54, 22.13], [-3.03, 5.03, 21.57], [-3.03, 1.55, 20.34], [-3.03, 5.01, 19.71], [-4.56, 0.69, 19.41], [-7.55, 4.15, 27.58], [-7.55, 2.41, 26.84], [-0.02, 3.28, 26.35], [-7.55, 2.42, 25.1], [-0.02, 3.29, 24.52], [-7.55, 4.16, 23.96], [-0.03, 3.28, 22.72], [-7.57, 4.17, 22.15], [-7.56, 2.42, 21.63], [-7.57, 4.16, 20.36], [-7.51, 2.42, 19.84], [-9.0, 3.23, 19.15], [-6.04, 1.54, 27.58], [-6.04, 5.02, 26.84], [-7.55, 0.67, 26.35], [-6.04, 5.03, 25.1], [-7.55, 0.68, 24.52], [-6.04, 1.55, 23.96], [-7.56, 0.68, 22.72], [-6.05, 1.56, 22.18], [-6.05, 5.03, 21.65], [-6.04, 1.57, 20.42], [-6.05, 5.06, 19.88], [-7.53, 0.69, 19.42], [-0.02, 1.54, 27.58], [-0.01, 5.02, 26.84], [-1.52, 0.67, 26.35], [-0.02, 5.03, 25.1], [-1.53, 0.68, 24.52], [-0.02, 1.55, 23.96], [-1.53, 0.67, 22.71], [-0.03, 1.54, 22.13], [-0.02, 5.03, 21.56], [-0.02, 1.55, 20.34], [-0.02, 5.02, 19.69], [-1.53, 0.73, 19.16]], "relaxed_positions_A": [[-0.75, 0.0, 7.11], [-3.01, 3.9, 7.13], [-3.01, 1.33, 7.13], [-0.77, 2.61, 6.98], [-3.81, 2.61, 9.19], [-1.5, 3.89, 9.18], [-1.5, 1.33, 9.18], [-3.72, 0.0, 9.15], [-0.73, 0.0, 11.23], [-3.0, 3.92, 11.23], [-3.0, 1.3, 11.23], [-0.78, 2.61, 11.26], [-3.78, 2.6, 13.33], [-1.51, 3.9, 13.31], [-1.51, 1.31, 13.31], [-3.72, 5.21, 13.29], [-0.74, 5.19, 15.4], [-2.99, 3.9, 15.39], [-2.98, 1.26, 15.37], [-0.82, 2.59, 15.44], [-3.7, 2.56, 17.45], [-1.51, 3.88, 17.56], [-1.52, 1.21, 17.51], [-3.84, -0.01, 17.41], [-5.27, 0.0, 7.11], [-7.53, 3.9, 7.13], [-7.53, 1.33, 7.13], [-5.29, 2.61, 6.98], [-8.33, 2.61, 9.19], [-6.02, 3.89, 9.18], [-6.02, 1.33, 9.18], [-8.24, 0.0, 9.15], [-5.25, 0.0, 11.23], [-7.52, 3.92, 11.23], [-7.52, 1.3, 11.23], [-5.3, 2.61, 11.26], [-8.28, 2.6, 13.34], [-6.04, 3.91, 13.33], [-6.04, 1.3, 13.32], [-8.26, 5.21, 13.31], [-5.26, 5.2, 15.4], [-7.52, 3.89, 15.4], [-7.5, 1.27, 15.4], [-5.3, 2.59, 15.42], [-8.37, 2.55, 17.45], [-6.02, 3.83, 17.52], [-6.03, 1.32, 17.59], [-8.15, -0.01, 17.43], [-1.52, 4.17, 27.63], [-1.52, 2.43, 26.89], [-3.03, 3.3, 26.4], [-1.53, 2.44, 25.15], [-3.03, 3.31, 24.57], [-1.53, 4.18, 24.01], [-3.03, 3.31, 22.76], [-1.53, 4.17, 22.19], [-1.53, 2.44, 21.63], [-1.52, 4.19, 20.39], [-1.51, 2.47, 19.84], [-3.07, 3.25, 19.21], [-4.54, 4.17, 27.63], [-4.54, 2.43, 26.89], [-6.04, 3.3, 26.4], [-4.54, 2.44, 25.15], [-6.05, 3.31, 24.57], [-4.54, 4.18, 24.01], [-6.05, 3.32, 22.77], [-4.53, 4.18, 22.2], [-4.52, 2.44, 21.66], [-4.53, 4.18, 20.4], [-4.6, 2.43, 19.89], [-6.04, 3.37, 19.25], [-3.03, 1.56, 27.63], [-3.03, 5.04, 26.89], [-4.54, 0.69, 26.4], [-3.03, 5.05, 25.15], [-4.54, 0.7, 24.57], [-3.03, 1.57, 24.01], [-4.53, 0.7, 22.76], [-3.02, 1.57, 22.2], [-3.04, 5.05, 21.62], [-3.03, 1.58, 20.39], [-3.01, 5.03, 19.8], [-4.55, 0.71, 19.46], [-7.55, 4.17, 27.63], [-7.55, 2.43, 26.89], [-0.02, 3.3, 26.4], [-7.55, 2.44, 25.15], [-0.02, 3.31, 24.57], [-7.55, 4.18, 24.01], [-0.03, 3.31, 22.76], [-7.56, 4.18, 22.2], [-7.57, 2.44, 21.67], [-7.57, 4.18, 20.4], [-7.49, 2.44, 19.9], [-9.01, 3.25, 19.19], [-6.04, 1.56, 27.63], [-6.04, 5.04, 26.89], [-7.55, 0.69, 26.4], [-6.05, 5.05, 25.15], [-7.55, 0.7, 24.57], [-6.05, 1.57, 24.01], [-7.56, 0.7, 22.76], [-6.04, 1.58, 22.22], [-6.05, 5.05, 21.68], [-6.04, 1.58, 20.45], [-6.05, 5.08, 19.91], [-7.55, 0.71, 19.48], [-0.02, 1.56, 27.63], [-0.02, 5.04, 26.89], [-1.52, 0.69, 26.4], [-0.02, 5.05, 25.15], [-1.53, 0.7, 24.57], [-0.02, 1.57, 24.01], [-1.53, 0.69, 22.76], [-0.03, 1.57, 22.19], [-0.02, 5.05, 21.62], [-0.02, 1.58, 20.39], [-0.04, 5.04, 19.79], [-1.52, 0.76, 19.21]], "largest_force_eV_per_A": 0.039}, "run_times": ["structure search with the learned potential PET-MAD and D3 (120 atoms): 207 s on 16 vCPUs (AMD EPYC).", "r²SCAN+rVV10 relaxation of a slab in our DFT code, 3 runs (48 to 120 atoms): 52 to 196 s each on 16 vCPUs (AMD EPYC, Intel Xeon).", "r²SCAN+rVV10 single point of a slab in our DFT code, 3 runs (48 to 120 atoms): 40 to 227 s each on 16 vCPUs (AMD EPYC, Intel Xeon)."]}